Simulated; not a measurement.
{"formula": "Rb2KMg2F7", "space_group": "I4/mmm", "property": "refractive index and optical absorption", "method": {"name": "r²SCAN by independent particles, moved to HSE06's gap, without excitons, local fields, phonons or spin–orbit coupling", "program": "dft", "known_error": "In our tests on 54 crystals with direct gaps over 1.2 eV, it missed the refractive index measured below the gap by 3% on average, while Abbe numbers were about a quarter too high, and absorption near the edge was often only half the measured."}, "notes": ["The onsets rest on HSE06's gap, which is too narrow in such halides, and leave out excitons, which lower a real edge and so take back part of that error. In our tests on five, that gap lay from 1.5 eV under the measured edge of absorption to 0.3 above it.", "The remaining notes are on the crystal's structure and ground state.", "The gap of a halide in r²SCAN is typically 25 to 35% too narrow, by our tests."], "structure": {"cell": {"a": 4.021, "c": 21.761}, "sites": [["Rb", "4e", 0, 0, 0.1855], ["K", "2a", 0, 0, 0], ["Mg", "4e", 0, 0, 0.4088], ["F", "2b", 0, 0, 0.5], ["F", "4e", 0, 0, 0.317], ["F", "8g", 0, 0.5, 0.0904]], "relaxed_in": "r²SCAN", "starting_structure": "a calculated one from the Alexandria database"}, "values": {"refractive_index_at_long_wavelengths": 1.43, "electronic_permittivity": 2.04, "refractive_index_at_589_nm": 1.43, "birefringence_at_long_wavelengths": 0.001, "birefringence_at_589_nm": 0.001, "abbe_number": 120, "onset_of_direct_absorption_at_1_per_μm_eV": 9.03, "onset_above_band_gap_eV": 0.2, "onset_of_direct_absorption_at_10_per_μm_eV": 10.37, "direct_absorption_at_589_nm_per_μm": 0, "efficiency_of_an_ideal_solar_cell_0.5_μm_thick_by_direct_absorption_percent": 0.0}, "ground_state": {"method": "r²SCAN", "program": "dft", "energy_above_hull_meV_per_atom": 1, "magnetic_order": "none"}, "notes_on_the_results": {"notes": ["Every transition is moved up by 1.29 eV, which makes the least direct gap 9.02 eV, as in HSE06. The band gap in HSE06 is 8.83 eV, and without phonons nothing is absorbed between the two.", "The transition across r²SCAN's least direct gap, at Γ, is allowed: its Kane energy 2|p|²/m is 4.14 eV, as a mean over polarisations (6.2 across c and 0.00 along c). That is summed over the 4 transitions within about 0.03 eV of the lowest. Another strong transition lies only 0.08 eV higher, and isn't counted.", "The polarisations' onsets lie close together: their spread, from where one reaches 1 per μm to where all do, is 0.05 eV.", "Up to 16 eV, the mean ε₂, smoothed by 0.1 eV, has a peak of 2.3 at 13.4 eV."]}, "run_times": {"this_property": ["HSE06 single point with band energies (12 atoms, 49 k-points, bands at 4 k-points): 17 s on 16 vCPUs (Intel Xeon).", "r²SCAN single point with independent-particle optics (12 atoms, 100 k-points, 50-point k-mesh for the optics, 94 bands, k·p interpolation between the k-points): 44 s on 4 vCPUs (Intel Xeon).", "r²SCAN single point with independent-particle optics (12 atoms, 100 k-points, 1 k-point for the optics, 31 empty bands): 18 s on 4 vCPUs (Intel Xeon).", "Together these used 8.7 vCPU-minutes."]}}